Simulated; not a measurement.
{"formula": "CrIr", "space_group": "Cmmm", "property": "Mössbauer parameters", "of": {"nucleus": "193Ir"}, "method": {"name": "r²SCAN", "program": "dft", "known_error": "These runs use the DFT code's usual PAW data, as the ground state did."}, "notes": ["The hyperfine field rests on the calculated magnetic order, leaves out its orbital and dipolar parts, which can be as large, and isn't given as a value. It has hardly been tested at this nucleus, and may be several times off.", "Spin–orbit coupling is left out, which can move the gradients at and beside Ir. In our tests it moved some heavy elements' by next to nothing, and Bi's in Bi₂Se₃ by over half.", "The gradients are those of the magnetic state, whose order, uneven filling of the orbitals or slight distortion can give a site a gradient or an asymmetry that the structure's symmetry forbids.", "The remaining notes are on the crystal's structure and ground state.", "r²SCAN can give a metal moments that are too large, or that the real one lacks, and can choose the wrong order."], "values": {"sites": {"Ir": {"isomer_shift_mm_per_s": 0.97, "quadrupole_splitting_mm_per_s": 1.31, "Vzz_1e21_V_per_m2": 8.02, "asymmetry": 0.59, "Vzz_axis": "along a (towards a neighbouring Ir)", "contact_hyperfine_field_T": null}}}, "structure": {"cell": {"a": 5.726, "b": 6.772, "c": 2.772}, "sites": [["Cr", "4g", 0.2084, 0, 0], ["Ir", "4j", 0, 0.2861, 0.5]], "relaxed_in": "r²SCAN", "starting_structure": "a calculated one from the Alexandria database"}, "ground_state": {"method": "r²SCAN", "program": "dft", "energy_above_hull_meV_per_atom": 0, "magnetic_order": "antiferromagnetic"}, "notes_on_the_results": {"notes": ["The parameters are for atoms at rest. Velocities are for the γ ray of 73 keV. The splitting has the sign of eQVzz, for the ground level's tabulated quadrupole moment Q of +751 mb (Stone, IAEA, INDC(NDS)-0833, 2021).", "At Ir the calculation gives a contact hyperfine field of zero.", "By Löwdin's projections in the DFT code, Ir's d orbitals hold 7.94 electrons, and dxy + dx²−y² − (dxz + dyz)/2 − dz² is 0.00, with z along the axis of Vzz. These counts move charge from anions to cations, so they compare only between sites with like neighbours, and to about 0.03 electron. A positive imbalance makes Vzz more positive, but uneven p orbitals, which aren't counted, often outweigh it.", "The isomer shift is against Ir metal, from the density at the nucleus by a straight line that is fitted to the measured shifts of 7 sites. So few sites make the known error itself unsure, and five of them are complex ions, which we calculated in salts of our own choice."]}, "run_times": {"this_property": ["r²SCAN single point with electric field gradients (8 atoms, 16×16×16 k-mesh, spin-polarised): 65 s on 16 vCPUs (Intel Xeon).", "r²SCAN single point with electric field gradients on a coarser k-mesh as a check (8 atoms, 12×12×12 k-mesh, spin-polarised): 49 s on 16 vCPUs (Intel Xeon).", "r²SCAN single point (8 atoms, 10×10×10 k-mesh, spin-polarised): 36 s on 16 vCPUs (Intel Xeon).", "Together these used 40 vCPU-minutes."]}}